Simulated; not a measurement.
{"formula": "YZnInTe3", "space_group": "Cmcm", "property": "electric field gradients and quadrupole couplings", "method": {"name": "r²SCAN+rVV10", "program": "dft", "known_error": "In our tests on 74 crystals, 83 quadrupole couplings of various elements lay typically 10% from the measured ones, and within 25% four times in five, though small ones can be far off."}, "notes": ["The gradients are for atoms at rest. Vzz is the tensor's principal value of largest size. A coupling is the size of eQVzz/h, for the isotope's tabulated quadrupole moment Q (Stone, IAEA, INDC(NDS)-0833, 2021). A site's number counts its element's sites in the structure's order.", "Spin–orbit coupling is left out, which can move the gradients at and beside In and Te. In our tests it moved some heavy elements' by next to nothing, and Bi's in Bi₂Se₃ by over half.", "The remaining notes are on the crystal's structure and ground state.", "Without spin–orbit coupling, a narrow gap in r²SCAN+rVV10 of a compound of Sb, Te, Hg or Tl can be too wide as well as too narrow."], "structure": {"cell": {"a": 4.311, "b": 14.998, "c": 11.442}, "sites": [["Y", "4a", 0, 0, 0], ["Zn", "4c", 0, 0.4653, 0.25], ["In", "4c", 0, 0.7565, 0.25], ["Te", "4c", 0, 0.0761, 0.25], ["Te", "8f", 0, 0.3619, 0.0628]], "relaxed_in": "r²SCAN+rVV10", "starting_structure": "a calculated one from the Open Quantum Materials Database"}, "values": {"sites": {"Y": {"Vzz_1e21_V_per_m2": 2.56, "asymmetry": 0.52}, "Zn": {"Vzz_1e21_V_per_m2": -1.86, "asymmetry": 0.79, "isotope": "67Zn", "quadrupole_coupling_size_MHz": 5.48, "highest_NQR_line_MHz": 1.5}, "In": {"Vzz_1e21_V_per_m2": -2.21, "asymmetry": 0.0, "Vzz_axis": "along a", "isotope": "115In", "quadrupole_coupling_size_MHz": 41.3, "highest_NQR_line_MHz": 6.89}, "Te1": {"Vzz_1e21_V_per_m2": -18.5, "asymmetry": 0.67}, "Te2": {"Vzz_1e21_V_per_m2": 18.4, "asymmetry": 0.2}}}, "ground_state": {"method": "r²SCAN+rVV10", "program": "dft", "energy_above_hull_meV_per_atom": 37, "magnetic_order": "none"}, "notes_on_the_results": {"notes": ["By Löwdin's projections, In's p orbital along the axis of Vzz holds 0.38 electrons, and the two across it 0.36 each on average. These counts move charge from anions to cations, so they compare only between sites with like neighbours, and to about 0.03 electron. In our tests an imbalance of under 0.2 electron followed the gradient poorly."]}, "run_times": {"this_property": ["r²SCAN+rVV10 single point with electric field gradients (12 atoms, 120 k-points): 30 s on 4 vCPUs (AMD EPYC).", "r²SCAN+rVV10 single point (12 atoms, 120 k-points): 42 s on 4 vCPUs (AMD EPYC).", "Together these used 4.8 vCPU-minutes."]}}